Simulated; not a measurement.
{"formula": "Cu3Si", "space_group": "Pmm2", "property": "electric field gradients and quadrupole couplings", "method": {"name": "r²SCAN", "program": "dft", "known_error": "In our tests on 74 crystals, 83 quadrupole couplings of various elements lay typically 10% from the measured ones, and within 25% four times in five, though small ones can be far off."}, "notes": ["The gradients are for atoms at rest. Vzz is the tensor's principal value of largest size. A coupling is the size of eQVzz/h, for the isotope's tabulated quadrupole moment Q (Stone, IAEA, INDC(NDS)-0833, 2021). A site's number counts its element's sites in the structure's order."], "caution": "Some of these results are doubtful; see the notes after them.", "values": {"sites": {"Cu1": {"Vzz_1e21_V_per_m2": -3.6, "asymmetry": 0.43, "Vzz_axis": "along c", "isotope": "63Cu", "quadrupole_coupling_size_MHz": 19.2, "highest_NQR_line_MHz": 9.88}, "Cu2": {"Vzz_1e21_V_per_m2": -3.85, "asymmetry": 0.55, "Vzz_axis": "along b", "isotope": "63Cu", "quadrupole_coupling_size_MHz": 20.5, "highest_NQR_line_MHz": 10.7}, "Cu3": {"Vzz_1e21_V_per_m2": -2.15, "asymmetry": 0.8, "Vzz_axis": "along a (towards a neighbouring Cu)", "isotope": "63Cu", "quadrupole_coupling_size_MHz": 11.5, "highest_NQR_line_MHz": 6.31}, "Si": {"Vzz_1e21_V_per_m2": 2.12, "asymmetry": 0.68}}}, "structure": {"cell": {"a": 2.647, "b": 4.039, "c": 4.375}, "sites": [["Cu", "1a", 0, 0, 0], ["Cu", "1b", 0, 0.5, 0.3393], ["Cu", "1c", 0.5, 0, 0.5089], ["Si", "1d", 0.5, 0.5, 0.8409]], "relaxed_in": "r²SCAN", "starting_structure": "a calculated one from the Alexandria database"}, "ground_state": {"method": "r²SCAN", "program": "dft", "energy_above_hull_meV_per_atom": 75, "magnetic_order": "none"}, "notes_on_the_results": {"notes": ["By Löwdin's projections, Cu1's d orbitals hold 9.73 electrons, and dxy + dx²−y² − (dxz + dyz)/2 − dz² is −0.06, with z along the axis of Vzz; Cu2's d orbitals hold 9.74 electrons, and dxy + dx²−y² − (dxz + dyz)/2 − dz² is −0.05, with z along the axis of Vzz; Cu3's d orbitals hold 9.77 electrons, and dxy + dx²−y² − (dxz + dyz)/2 − dz² is −0.03, with z along the axis of Vzz. These counts move charge from anions to cations, so they compare only between sites with like neighbours, and to about 0.03 electron. A positive imbalance makes Vzz more positive, but uneven p orbitals, which aren't counted, often outweigh it.", "At Si, a coarser mesh of k-points may change the gradient by up to a quarter, or by 0.04 × 10²¹ V/m² where it is small.", "Where the asymmetry is near 1, Vzz's sign and axis say little.", "The remaining notes are on the crystal's structure and ground state.", "Another structure of this formula, one built by analogy in space group Pmmn, lies 63 meV per atom below the crystal."]}, "run_times": {"this_property": ["r²SCAN single point with electric field gradients, 2 runs (4 atoms): 18 s (8,008 k-points) and 44 s (20,748 k-points) on 16 vCPUs (AMD EPYC).", "r²SCAN single point (4 atoms, 4,356 k-points): 52 s on 4 vCPUs (AMD EPYC).", "Together these used 20 vCPU-minutes."]}}